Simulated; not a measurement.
{"material": "amorphous Si₉₅Al₅ oxide", "family": "silicate glasses and oxynitrides", "design": {"base": "Si", "second": "Al", "second_percent": 5, "third": null, "third_percent": 0, "fourth": null, "fourth_percent": 0, "nitrogen": 0}, "nominal_atomic_percent": {"Al": 1.68, "O": 66.39, "Si": 31.93}, "method": "One cell of this glass, which learned potentials quenched from the melt and DFT then relaxed. One cell's values scatter about the glass's. Springs kept the hot anions from pairing. So fast a quench leaves more disorder than a real glass has, and the composition may really crystallise or unmix. VASP then calculated the cells in r²SCAN+rVV10 at one k-point, without spin. A cell counts as relaxed if no force is over 0.15 eV/Å. A learned potential proposes how the ions follow a strain or a field, and directions in which it slides are pinned. That can leave one cell's modulus a fifth too high. The moduli are Voigt's averages, an upper bound. Neighbours are counted within 1.32 times the cation's usual distance to its three nearest anions, and their means are over the cations. The mean bond length averages each kind of bond's median. The formation energy is from the elements' crystals and molecules, whose runs had their own cutoff and k-meshes, with no correction. The electrons' responses are plain r²SCAN's. The spectrum is of independent electrons on a finer mesh, with the empty bands raised by HSE06's shift. Tauc's line is fitted where α is 30,000 to 200,000 per cm, and no gap is given where it ends well below the cells' lowest transitions. The index is at 633 nm, from ε∞ in a finite field, with that spectrum's dispersion.", "check_against_measurements": {"summary": "Against measurements on dense films and bulk glasses of oxides and oxynitrides, this method's mean error, and its root-mean-square error in a change, were: density 1% low and 5% (45 cases); Young's modulus 18% low and 21% (29 cases); index 1% high and 3% (34 cases); dielectric constant κ 3% low and 37% (76 cases); Tauc gap 13% low and 23% (31 cases, and 1 with no value). Over amorphous materials of all sorts, they were 1% high and 2% for 50 bond lengths, and 1% high and 13% for 53 coordination numbers. No formation energy or thermal conductivity was compared.", "properties": {"density": {"bar": "met", "least_change_taken_as_resolved": "12%"}, "Young's modulus": {"bar": "missed, with an error in a change of 21% (23% among films), against a bar of 11% and 64% for predicting no change", "least_change_taken_as_resolved": "26%"}, "refractive index": {"bar": "missed, with an error in a change of 4.1% among films, against a bar of 3.5% and 19% for predicting no change", "least_change_taken_as_resolved": "7%"}, "dielectric constant κ": {"bar": "missed, with an error in a change of 37% (45% among films), against a bar of 15% and 90% for predicting no change", "least_change_taken_as_resolved": "57%"}, "Tauc gap": {"bar": "missed, with an error in a change of 23%, against a bar of 9% and 39% for predicting no change", "least_change_taken_as_resolved": "26%"}, "mean bond length": {"bar": "missed, with an error in a change of 2.7% among films, against a bar of 2% and 22% for predicting no change", "least_change_taken_as_resolved": "4%"}, "mean coordination number": {"bar": "missed, with an error in a change of 13% (15% among films), against a bar of 10% and 69% for predicting no change", "least_change_taken_as_resolved": "17%"}}}, "atoms_in_the_cell": {"O": 66, "Si": 33}, "density_g_per_cm3": 2.281, "youngs_modulus_gpa": 65.097, "mean_coordination": 4.0, "mean_bond_length_angstrom": 1.621, "formation_energy_ev_per_atom": -2.965, "bulk_modulus_gpa": 28.68, "shear_modulus_gpa": 29.017, "failures": [], "structure_from_the_learned_potential": {"cubic_cell_side_angstrom": 11.332, "positions_angstrom": {"O": [[0.123, 1.228, 4.479], [2.143, 9.719, 6.77], [5.824, 8.677, 8.45], [2.13, 7.407, 2.311], [4.185, 3.102, 5.137], [11.018, 7.075, 3.053], [7.086, 8.813, 6.133], [10.757, 3.359, 6.015], [8.496, 2.64, 1.004], [4.613, 6.43, 1.553], [1.072, 4.964, 2.072], [8.437, 10.271, 4.437], [9.533, 6.194, 10.019], [6.804, 6.813, 11.124], [1.137, 5.089, 7.162], [6.57, 10.931, 9.474], [1.665, 2.594, 2.998], [2.457, 7.214, 6.218], [1.989, 6.933, 8.875], [6.858, 3.722, 5.073], [10.864, 5.799, 5.223], [10.436, 2.993, 2.731], [6.511, 0.915, 1.483], [6.75, 7.844, 2.216], [9.129, 1.327, 5.326], [7.301, 9.363, 0.139], [8.259, 4.438, 2.965], [10.491, 7.876, 8.283], [8.969, 0.59, 2.553], [11.019, 1.172, 7.276], [8.036, 7.231, 7.995], [2.592, 5.898, 11.298], [11.305, 10.327, 8.635], [2.463, 9.189, 4.229], [3.425, 9.594, 1.673], [9.777, 4.894, 0.915], [8.912, 9.715, 9.403], [4.357, 10.749, 7.888], [1.565, 2.72, 0.409], [6.97, 1.128, 3.991], [5.952, 3.175, 2.689], [3.687, 5.401, 7.683], [9.877, 5.336, 7.6], [3.11, 0.553, 5.771], [4.998, 4.81, 11.004], [0.119, 6.841, 0.523], [4.367, 7.213, 10.096], [2.259, 8.607, 10.873], [6.039, 5.708, 3.613], [2.212, 11.308, 0.071], [4.349, 10.037, 10.437], [4.496, 7.95, 3.532], [0.265, 0.873, 1.613], [9.002, 7.479, 0.926], [0.305, 8.359, 5.341], [5.789, 6.634, 6.666], [0.293, 1.155, 10.077], [6.141, 5.665, 8.928], [5.567, 1.445, 6.078], [9.192, 7.826, 4.907], [9.445, 9.776, 6.798], [5.686, 3.872, 7.297], [2.049, 0.571, 8.216], [4.506, 1.038, 3.496], [8.505, 0.295, 11.195], [3.446, 4.024, 1.662]], "Si": [[9.265, 3.745, 1.904], [10.619, 1.764, 5.807], [0.469, 0.526, 8.566], [8.562, 9.162, 5.581], [4.233, 1.445, 5.066], [2.746, 7.179, 10.278], [2.947, 11.061, 7.168], [9.46, 6.628, 8.474], [0.224, 1.833, 2.966], [7.827, 10.416, 10.362], [8.431, 0.504, 4.107], [2.294, 6.178, 7.464], [5.656, 3.071, 5.934], [3.065, 9.915, 0.102], [5.289, 5.395, 7.594], [5.242, 10.082, 9.069], [5.516, 6.971, 2.772], [10.994, 4.868, 6.521], [10.679, 7.27, 4.616], [8.136, 1.08, 1.217], [3.123, 8.554, 2.896], [5.915, 1.557, 2.852], [1.872, 8.617, 5.63], [10.032, 9.43, 8.266], [7.465, 7.9, 0.775], [1.083, 1.158, 0.195], [6.672, 7.831, 7.344], [9.93, 6.351, 0.234], [6.774, 4.275, 3.561], [5.592, 6.165, 10.324], [0.795, 6.561, 1.98], [3.884, 5.251, 0.745], [1.898, 3.601, 1.762]]}}, "structure_relaxed_by_dft": {"cubic_cell_side_angstrom": 11.302, "positions_angstrom": {"O": [[0.114, 1.191, 4.474], [2.114, 9.703, 6.763], [5.798, 8.642, 8.43], [2.141, 7.392, 2.316], [4.174, 3.102, 5.127], [10.983, 7.069, 3.031], [7.048, 8.797, 6.112], [10.739, 3.339, 5.984], [8.48, 2.652, 0.989], [4.616, 6.402, 1.576], [1.08, 4.955, 2.093], [8.404, 10.246, 4.41], [9.512, 6.177, 9.989], [6.806, 6.783, 11.109], [1.125, 5.073, 7.147], [6.56, 10.912, 9.422], [1.668, 2.574, 3.014], [2.447, 7.199, 6.204], [1.984, 6.914, 8.86], [6.85, 3.701, 5.079], [10.834, 5.783, 5.197], [10.418, 2.978, 2.728], [6.48, 0.939, 1.44], [6.747, 7.836, 2.218], [9.086, 1.333, 5.296], [7.267, 9.347, 0.127], [8.254, 4.431, 2.975], [10.471, 7.836, 8.233], [8.934, 0.594, 2.525], [10.966, 1.16, 7.263], [8.009, 7.209, 7.968], [2.597, 5.868, 11.285], [11.282, 10.291, 8.617], [2.452, 9.181, 4.226], [3.435, 9.58, 1.673], [9.766, 4.901, 0.928], [8.89, 9.663, 9.372], [4.338, 10.717, 7.853], [1.552, 2.713, 0.425], [6.934, 1.135, 3.952], [5.936, 3.198, 2.68], [3.674, 5.378, 7.672], [9.832, 5.3, 7.567], [3.078, 0.564, 5.746], [5.009, 4.781, 10.997], [0.147, 6.828, 0.508], [4.364, 7.184, 10.084], [2.257, 8.582, 10.858], [6.045, 5.713, 3.645], [2.211, 11.281, 0.064], [4.346, 10.014, 10.406], [4.497, 7.949, 3.542], [0.265, 0.85, 1.617], [9.004, 7.492, 0.911], [0.29, 8.342, 5.325], [5.77, 6.596, 6.641], [0.276, 1.156, 10.058], [6.134, 5.645, 8.907], [5.546, 1.413, 6.045], [9.146, 7.798, 4.887], [9.421, 9.748, 6.769], [5.666, 3.835, 7.3], [2.037, 0.589, 8.197], [4.471, 1.053, 3.457], [8.495, 0.301, 11.143], [3.448, 3.994, 1.68]], "Si": [[9.253, 3.743, 1.904], [10.577, 1.746, 5.792], [0.457, 0.527, 8.55], [8.525, 9.141, 5.557], [4.205, 1.443, 5.033], [2.742, 7.151, 10.266], [2.927, 11.043, 7.146], [9.43, 6.598, 8.44], [0.228, 1.809, 2.968], [7.811, 10.39, 10.316], [8.392, 0.506, 4.077], [2.284, 6.16, 7.448], [5.645, 3.043, 5.93], [3.065, 9.894, 0.103], [5.274, 5.364, 7.581], [5.228, 10.059, 9.033], [5.517, 6.963, 2.789], [10.96, 4.847, 6.491], [10.637, 7.253, 4.593], [8.109, 1.093, 1.187], [3.123, 8.547, 2.899], [5.882, 1.575, 2.812], [1.854, 8.601, 5.621], [10.012, 9.393, 8.235], [7.458, 7.893, 0.774], [1.075, 1.151, 0.2], [6.643, 7.804, 7.318], [9.922, 6.348, 0.23], [6.77, 4.276, 3.574], [5.594, 6.138, 10.309], [0.805, 6.552, 1.977], [3.89, 5.221, 0.766], [1.895, 3.588, 1.781]]}}, "run_times": ["melt and quench on the learned potential PET-MAD-S 1.6 (with VASP's single points, to correct its pressure), 5 runs (101 atoms): 6,419 to 7,019 s each on 4 vCPUs (AMD EPYC).", "r²SCAN+rVV10 relaxation in VASP, 6 runs (99 to 101 atoms): 194 to 413 s each on 16 vCPUs (AMD EPYC, Intel Xeon).", "r²SCAN response to a field in VASP, 4 runs (101 atoms): 1,042 to 2,317 s each on 16 vCPUs (AMD EPYC).", "r²SCAN+rVV10 force constants in VASP, 4 runs (101 atoms): 458 to 808 s each on 16 vCPUs (AMD EPYC, Intel Xeon).", "r²SCAN+rVV10 elastic constants in VASP, 6 runs (99 to 101 atoms): 796 to 1,124 s each on 16 vCPUs (AMD EPYC).", "HSE06 levels in VASP, 4 runs (101 atoms): 151 to 207 s each on 16 vCPUs (AMD EPYC).", "r²SCAN optical spectrum in VASP, 4 runs (101 atoms): 514 to 1,076 s each on 16 vCPUs (AMD EPYC).", "r²SCAN response to a field in VASP (again, by damped steps, as the Born charges had missed their sum rule), 3 runs (101 atoms): 1,732 to 3,153 s each on 16 vCPUs (AMD EPYC, Intel Xeon).", "melt and quench on the learned potential PET-MAD-S 1.6 (99 atoms): 9,451 s on 4 vCPUs (AMD EPYC)."]}